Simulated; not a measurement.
{"conductor": "Cu (fcc)", "boundary": "Σ7 (111) twist boundary", "disorientation_deg": 38.2, "guest": "O", "series": ["The resistance that guests add to the Σ7 (111) twist boundary of Cu (fcc)", "The resistance that O adds to conductors' grain boundaries"], "method": "Landauer transmission at zero bias between two semi-infinite perfect crystals, from plane-wave PAW DFT in our DFT code, in r²SCAN, PBEsol and LAK (the meta-GGA of Lebeda, Aschebrock and Kümmel), all on one structure. The junction's potential comes from a slab of 162 atoms, with about 15 Å or more of each crystal, k-points that span 38 Å or more, a Gaussian smearing of 0.1 eV and no search for lower electronic states. Each crystal's potential comes from a bulk run of its own. The plane waves fade out smoothly around 540 eV in r²SCAN, 510 eV in PBEsol and 570 eV in LAK. The conductance per area, G, is averaged over the electrons' energies at 300 K, with the atoms at rest, and is summed over 429 inequivalent k-points in r²SCAN, which the program refined. With G₁ and G₂ the perfect crystals' ballistic conductances, the specific resistance is 1/G − (1/G₁ + 1/G₂)/2, a formula that takes the arriving electrons' directions to be randomised. 1 fΩ m² is 10⁻¹⁵ Ω m². Those sizes and methods are of the cell with 2.58 guests per nm². The clean boundary has the same cutoffs, in its own repeat.", "structure_found_by": "The clean boundary is flat, ordered and at 0 K. 3,445 trials on interatomic potentials, ranked by the learned potential PET-MAD, proposed its forms. r²SCAN relaxed the best in a periodic bicrystal, whose boundaries are about 14 Å apart, and this is the lowest that ended soundly, or the simplest that ties with it. It was then set between two perfect crystals at r²SCAN's lattice, which were held at the offset of that bicrystal's grains, and r²SCAN relaxed the 19 Å between them again, in a slab with about 7 Å or more of each. At 0.86 guests per nm², a learned potential proposed the guest's sites, r²SCAN relaxed 7 of them, and the lowest sound one was taken. Each denser cell starts from that site in a smaller repeat, with no new search, so it needn't be the lowest form at its coverage, and whether it would form wasn't calculated. Every cell was relaxed as a bicrystal with guests at one of its two boundaries, whose grains could part and slide, and then between perfect crystals as the clean one was. The guests are an ordered array, and not a random one. The dilute guest had no moment over 0.1 μB, so no cell has spin.", "tests": "On 15 ordered grain boundaries in 11 conductors, 25 Å of each crystal in the slab changed the resistance by at most 0.5%. Relaxing a region about 10 Å thicker around each of those boundaries changed its resistance by at most 2%. As a second code, SIESTA with TBtrans repeated 200 of our smaller ordered boundaries in PBEsol, on the same structures and by the same formula. Of those, 95 had a guest, and 183 were drawn at random. It gave no result on 2 more. Our DFT code's whole resistance differed from SIESTA's by a median 1.3%, and by at most 20%. In seven null tests, in which the guest was the host's own atom in a shaken supercell, the resistance came within 1.5% of the clean boundary's, and our margin for a real change is twice that. Without the refined run, what the guests add in the main method moved by a median 0.2% of the clean boundary's resistance, and by at most 3%, in 51 cells of 19 cases. A null test at copper's coherent twin was then 3.6% off, so without that run the margin is 7% at a boundary that reflects under a tenth.", "lab_check": "We found no usable measurement of what a known amount of an impurity adds to a boundary's resistance. On elemental metals' clean boundaries this method missed its lab check, as in earlier studies, since real polycrystals resisted up to several times as much.", "the_dilute_site": {"about": "In r²SCAN, PBEsol and RPBE, on r²SCAN's structures, scaled to each method's lattice, at a fixed length and at 0 K. A negative energy favours the boundary over the guest's lowest site in the bulk. In 20 tests, twice the area moved such an energy by about 0.04 eV on average (3 to 6% of the mean size), and by 0.2 eV at most. The lab check above isn't of these energies.", "sort": "an added atom", "distance_from_the_boundary's_plane_A": 0.0, "segregation_energy_eV": {"r²SCAN": -0.79, "PBEsol": -0.81, "RPBE": -0.67}}, "by_coverage": [{"guests_per_nm2": 0.86, "guests'_spacing_along_their_rows_and_between_those_A": [11.6, 10.0], "doubts": ["Some of these results are doubtful; see the notes after them."], "results": {"r²SCAN": {"specific_resistance_fOhm_m2": 0.18, "conductance_per_fOhm_m2": 0.9288, "perfect_crystal's_ballistic_conductance_per_fOhm_m2": 1.12, "percent_of_channels_reflected": 16.7, "percent_that_must_reflect_for_want_of_a_channel_at_the_same_wavevector_of_this_cell": 1.0, "program's_estimate_of_the_k_sum's_error_in_the_conductance_percent": 0.3}, "PBEsol": {"specific_resistance_fOhm_m2": 0.18, "conductance_per_fOhm_m2": 0.9281, "perfect_crystal's_ballistic_conductance_per_fOhm_m2": 1.11, "percent_of_channels_reflected": 16.7, "percent_that_must_reflect_for_want_of_a_channel_at_the_same_wavevector_of_this_cell": 1.0, "program's_estimate_of_the_k_sum's_error_in_the_conductance_percent": 0.3}, "LAK": {"specific_resistance_fOhm_m2": 0.182, "conductance_per_fOhm_m2": 0.9274, "perfect_crystal's_ballistic_conductance_per_fOhm_m2": 1.12, "percent_of_channels_reflected": 16.8, "percent_that_must_reflect_for_want_of_a_channel_at_the_same_wavevector_of_this_cell": 1.0, "program's_estimate_of_the_k_sum's_error_in_the_conductance_percent": 0.5}}, "clean_boundary's_specific_resistance_fOhm_m2": {"r²SCAN": 0.104, "PBEsol": 0.106, "LAK": 0.105}, "added_resistance_fOhm_m2": {"r²SCAN": 0.076, "PBEsol": 0.074, "LAK": 0.077}, "added_as_percent_of_the_clean": {"r²SCAN": 73, "PBEsol": 70, "LAK": 74}, "agreement": "All 3 methods with a value have it raise the resistance, by 70% to 74%.", "in_r²SCAN": {"guest's_neighbours_within_1.25_times_its_shortest_bonds_A": {"Cu": [2.0, 2.0, 2.0, 2.0, 2.0, 2.0]}, "widening_over_the_clean_boundary_A": 0.04, "grains'_slide_from_the_start_A": 0.09, "largest_change_in_a_distance_under_3.5_A_from_the_start_A": 1.59, "guest's_Bader_charge_e": -1.14}, "notes_on_the_results": {"doubts": ["From its start at the searched site the grains slid by 0.1 Å, and neighbours' distances changed by up to 1.6 Å. So the boundary has changed its form, and the added resistance includes that.", "In r²SCAN and PBEsol and LAK this cell or the clean one lacks the second, refined self-consistent run, so their difference is less sure."]}}, {"guests_per_nm2": 2.58, "guests'_spacing_along_their_rows_and_between_those_A": [6.7, 5.8], "doubts": ["Some of these results are doubtful; see the notes after them."], "results": {"r²SCAN": {"specific_resistance_fOhm_m2": 0.419, "conductance_per_fOhm_m2": 0.7602, "perfect_crystal's_ballistic_conductance_per_fOhm_m2": 1.12, "percent_of_channels_reflected": 31.8, "percent_that_must_reflect_for_want_of_a_channel_at_the_same_wavevector_of_this_cell": 4.0, "program's_estimate_of_the_k_sum's_error_in_the_conductance_percent": 0.6}, "PBEsol": {"specific_resistance_fOhm_m2": 0.412, "conductance_per_fOhm_m2": 0.7637, "perfect_crystal's_ballistic_conductance_per_fOhm_m2": 1.11, "percent_of_channels_reflected": 31.5, "percent_that_must_reflect_for_want_of_a_channel_at_the_same_wavevector_of_this_cell": 4.0, "program's_estimate_of_the_k_sum's_error_in_the_conductance_percent": 0.6}, "LAK": {"specific_resistance_fOhm_m2": 0.425, "conductance_per_fOhm_m2": 0.7566, "perfect_crystal's_ballistic_conductance_per_fOhm_m2": 1.11, "percent_of_channels_reflected": 32.1, "percent_that_must_reflect_for_want_of_a_channel_at_the_same_wavevector_of_this_cell": 4.0, "program's_estimate_of_the_k_sum's_error_in_the_conductance_percent": 0.6}}, "clean_boundary's_specific_resistance_fOhm_m2": {"r²SCAN": 0.104, "PBEsol": 0.106, "LAK": 0.105}, "added_resistance_fOhm_m2": {"r²SCAN": 0.315, "PBEsol": 0.306, "LAK": 0.32}, "added_as_percent_of_the_clean": {"r²SCAN": 303, "PBEsol": 289, "LAK": 306}, "agreement": "All 3 methods with a value have it raise the resistance, by 289% to 306%.", "in_r²SCAN": {"guest's_neighbours_within_1.25_times_its_shortest_bonds_A": {"Cu": [1.99, 1.99, 1.99, 1.99, 1.99, 1.99]}, "widening_over_the_clean_boundary_A": 0.12, "grains'_slide_from_the_start_A": 0.09, "largest_change_in_a_distance_under_3.5_A_from_the_start_A": 1.17, "guest's_Bader_charge_e": -1.14}, "notes_on_the_results": {"doubts": ["From its start at the searched site the grains slid by 0.1 Å, and neighbours' distances changed by up to 1.2 Å. So the boundary has changed its form, and the added resistance includes that.", "In r²SCAN and PBEsol and LAK this cell or the clean one lacks the second, refined self-consistent run, so their difference is less sure."]}}], "the_boundary": {"about": "In r²SCAN, for the clean boundary in the periodic bicrystal. A bond joins atoms within 3.05 Å. An atom is disturbed if its neighbours lie, as a root mean square, over a tenth of the shortest bond from their places in either grain.", "lattice_constants_A": [3.576, 3.576, 3.576], "energy_J_m2": 0.41, "excess_volume_A3_per_A2": 0.11, "repeat's_area_A2": 38.8, "the_boundary's_plane_is": "no mirror or glide plane", "disturbed_atoms_per_nm2": 36.1, "net_bonds_missing_per_nm2": 5.2, "shortest_distances_A": {"bicrystal": {"Cu–Cu": 2.35}, "bulk": {"Cu–Cu": 2.53}}}, "structure_at_2.58_guests_per_nm2": {"guest's_place_among_the_atoms_between_counted_from_0": 35, "repeat_in_the_plane_A": [[6.6894, 0.0, 0.0], [3.3447, 5.7932, 0.0]], "lower_crystal": {"fills_the_heights_below_A": 3.159, "vectors_A": [[0.4778, -2.4828, 0.0], [2.3891, -0.8276, 0.0], [0.9556, -1.1035, 2.0644]], "atoms_A": [["Cu", 5.551, 5.549, 6.255]]}, "atoms_between_A": [["Cu", 1.25, 0.859, 4.191], ["Cu", 3.64, 0.031, 4.189], ["Cu", 9.373, 4.998, 4.19], ["Cu", 5.072, 4.17, 4.19], ["Cu", 7.461, 3.342, 4.195], ["Cu", 3.16, 2.514, 4.189], ["Cu", 5.55, 1.688, 4.189], ["Cu", 4.116, 1.411, 6.248], ["Cu", 3.637, 3.893, 6.254], ["Cu", 6.504, 0.586, 6.254], ["Cu", 5.551, 5.549, 6.254], ["Cu", 6.026, 3.066, 6.258], ["Cu", 1.728, 2.237, 6.258], ["Cu", 7.939, 4.723, 6.258], ["Cu", 4.115, 5.273, 8.307], ["Cu", 4.587, 2.79, 8.32], ["Cu", 5.072, 0.313, 8.321], ["Cu", 2.2, 3.616, 8.323], ["Cu", 2.686, 1.131, 8.321], ["Cu", 6.982, 1.967, 8.323], ["Cu", 6.508, 4.444, 8.323], ["Cu", 9.369, 4.993, 10.372], ["Cu", 1.244, 0.863, 10.373], ["Cu", 5.075, 4.172, 10.373], ["Cu", 3.144, 2.491, 10.391], ["Cu", 5.534, 1.712, 10.39], ["Cu", 3.665, 0.031, 10.391], ["Cu", 7.459, 3.343, 10.403], ["Cu", 6.407, 0.652, 12.375], ["Cu", 3.625, 3.778, 12.376], ["Cu", 5.653, 5.598, 12.377], ["Cu", 6.05, 3.077, 12.499], ["Cu", 1.703, 2.256, 12.499], ["Cu", 7.933, 4.695, 12.499], ["Cu", 4.113, 1.412, 12.556], ["O", 4.112, 5.274, 13.596], ["Cu", 7.456, 3.343, 14.646], ["Cu", 4.584, 0.059, 14.704], ["Cu", 2.703, 1.678, 14.704], ["Cu", 5.046, 2.498, 14.704], ["Cu", 3.062, 4.105, 14.825], ["Cu", 6.968, 0.974, 14.825], ["Cu", 5.648, 4.95, 14.826], ["Cu", 4.11, 1.412, 16.798], ["Cu", 2.186, 3.044, 16.811], ["Cu", 6.486, 2.263, 16.811], ["Cu", 7.004, 4.723, 16.811], ["Cu", 9.365, 5.555, 16.828], ["Cu", 1.727, 0.583, 16.829], ["Cu", 4.584, 3.891, 16.829], ["Cu", 5.54, 1.138, 18.879], ["Cu", 3.157, 0.31, 18.879], ["Cu", 3.631, 2.788, 18.879], ["Cu", 8.412, 4.442, 18.881], ["Cu", 1.237, 1.965, 18.881], ["Cu", 6.024, 3.623, 18.881], ["Cu", 4.11, 5.274, 18.895], ["Cu", 5.545, 4.999, 20.948], ["Cu", 4.588, 0.032, 20.944], ["Cu", 6.974, 0.863, 20.947], ["Cu", 2.674, 1.687, 20.944], ["Cu", 5.064, 2.517, 20.944], ["Cu", 7.454, 3.343, 20.951], ["Cu", 3.152, 4.168, 20.947]], "upper_crystal": {"fills_the_heights_above_A": 21.979, "vectors_A": [[1.9113, -1.6552, 0.0], [2.3891, 0.8276, 0.0], [1.4334, -0.2759, 2.0644]], "atoms_A": [["Cu", 4.108, 5.274, 18.882]]}}, "run_times": ["r²SCAN relaxation between two leads, in our DFT code (105 atoms): 12 s on one H200.", "r²SCAN relaxation of a bicrystal and its third vector, in our DFT code, 4 runs (91 to 274 atoms): 29 to 69 s each on one H100.", "r²SCAN relaxation between two leads, in our DFT code, 2 runs (106 to 316 atoms): 22 to 43 s each on one H100.", "r²SCAN transmission in our DFT code (484 atoms): 2,466 s on one H100.", "PBEsol transmission in our DFT code (484 atoms): 1,000 s on one H100.", "LAK transmission in our DFT code, 2 runs (161 to 484 atoms): 260 to 2,481 s each on one H100.", "r²SCAN transmission in our DFT code, 2 runs (161 to 162 atoms): 2,449 to 6,831 s each on 32 vCPUs (AMD EPYC 9755, Intel Xeon).", "PBEsol transmission in our DFT code, 2 runs (161 to 162 atoms): 2,047 to 8,166 s each on 32 vCPUs (AMD EPYC 9755, Intel Xeon).", "LAK transmission in our DFT code (162 atoms): 5,780 s on 32 vCPUs (Intel Xeon)."]}